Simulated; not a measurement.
{"property": "adsorption energy", "adsorbate": "InMe3", "adsorbate_name": "trimethylindium", "adsorbate_formula": "C3H9In", "surface": "bare anatase TiO₂(001)", "series": ["Adsorption of the compounds MMe3 on bare anatase TiO₂(001), changing the central atom M", "Adsorption of InMe3 on bare TiO₂ and SrTiO₃, changing the form and face", "Adsorption of InMe3 on anatase TiO₂(001), changing how the surface is ended"], "definition": "The energy of the slab with one adsorbate, less those of the relaxed clean slab and the free adsorbate, so that a negative one means binding. It has no zero-point, thermal or spin–orbit term.", "method": "Plane-wave PAW DFT, with a dipole correction and Gaussian smearing of 0.01 eV, extrapolated to none. r²SCAN+rVV10 relaxed the slabs at a cutoff of 570 eV with a shifted 2×2 mesh. rev-vdW-DF2, RPBE-D3, HSE06-D3 and ωB97M-V are self-consistent single points on those structures, at 510 eV (570 for ωB97M-V). D3 is the dftd3 library's, with zero damping for RPBE and Becke–Johnson damping for HSE06. The free adsorbate is in a box, at Γ, relaxed from a conformer that the learned potential OrbMol chose. The DFT code's cutoffs are the middle of a smooth edge, and its single points have its search for lower electronic states. The slab's runs have no spin, and that with the adsorbate was tested for a magnetic state.", "slab": "The slab was cut from the bulk crystal, with 4 trilayers, of which the lowest 2 are held. Its back is bare and relaxed. Its cell has 72 O and 36 Ti, and one adsorbate on one side, which is 0.78 per nm².", "search": "The learned potential PET-MAD with D3 and another learned potential proposed poses from 240 starts and 48 further moves. DFT took a few steps in 11 trials, and went on to relax 7. The search was for the whole molecule, and didn't look for its reactions, whose products may lie much lower. Starts were put in contact, so a barrier may lie between the gas and a structure here.", "known_errors": "Against 25 measured energies of small molecules on bare MgO, TiO₂ and ZnO, r²SCAN+rVV10 passed our check. It missed them by 0.12 eV on average (20% of their mean), always binding too strongly, and changes between like cases by 0.08 eV (23%). The other methods' errors in the energies were 9% in rev-vdW-DF2, 17% in RPBE-D3, 24% in HSE06-D3 and 19% in ωB97M-V. None of those adsorbates had In, so this case counts as unchecked. In 76 adsorptions of molecules on silicon and, less often, its oxide and nitride, mostly weak ones, the mean differences from our values corrected to CCSD(T) were 8% (0.05 eV) for r²SCAN+rVV10, 10% for rev-vdW-DF2, 12% for ωB97M-V, 15% for RPBE-D3 and 17% for HSE06-D3. In 70 random cases, two searches that were at least as thorough as this one differed by over 0.05 eV in five (by up to 1.2 eV, or about 50%), and in a sixth only one of them found a minimum with the molecule whole. So a lower structure is missed in a few per cent or more. In 25 cases, 1.3 to 2 times the area moved the energy by 0.02 eV on average (1%), and 0.19 at most. In 27 cases on nine crystalline faces, a slab half as thick again moved it by 0.01 eV on average (1%) and 0.08 at most, but on rutile TiO₂(110) the thickness moved it by up to 0.3 eV (12%).", "notes": ["This slab is the plain cut, which leaves out any reconstruction of the real clean face. An adsorbate can open its strained Ti–O–Ti bridges.", "The energies here count from a higher, metastable form."], "doubts": ["Some of these results are doubtful; see the notes after them."], "adsorption_energy_eV": {"r²SCAN+rVV10": -1.91, "rev-vdW-DF2": -1.55, "RPBE-D3": -1.57, "HSE06-D3": -2.09, "ωB97M-V": -1.85}, "agreement": "The 5 functionals agree on the sign. They span 0.54 eV, or 28% of r²SCAN+rVV10's value.", "lower_product_from_another_start": {"about": "So in r²SCAN+rVV10 the whole adsorbate is at best metastable. The barrier to this wasn't calculated and may be high, and other products may lie lower.", "binding": "It is split into CH3In (bonded to the surface's O) and 2 × CH3 (bonded to the surface's Ti). Within the adsorbate 2 In–C bonds opened. Within the slab 3 Ti–O bonds opened.", "energy_from_the_same_zero_eV": {"r²SCAN+rVV10": -2.66, "rev-vdW-DF2": -2.05, "RPBE-D3": -2.13, "HSE06-D3": -2.85, "ωB97M-V": -2.72}}, "in_r²SCAN+rVV10": {"geometry": {"about": "A bond here is a distance within 0.4 Å of the sum of two covalent radii, or 0.3 Å with H.", "binding": "1 of its C is bonded to 1 Ti of the surface; its In is bonded to 1 O of the surface. Within the slab 1 Ti–O bond opened.", "bonds_to_the_surface": {"adsorbate C (which had bonds to 3 H and 1 In) to surface Ti (which had bonds to 5 O)": {"ang": [2.15], "bond_index_ICOBI": [0.69]}, "adsorbate In (which had bonds to 3 C) to surface O (which had bonds to 2 Ti)": {"ang": [2.1], "bond_index_ICOBI": [0.49]}}, "height_of_its_lowest_C_over_the_outermost_O_ang": 1.25, "its_most_changed_bonds_free_and_adsorbed_ang": {"In–C": [[2.169, 2.61], [2.169, 2.141], [2.169, 2.146]]}, "angles_free_and_adsorbed_deg": {"at its bonded In": [[119.3, 120.0, 120.7], [99.5, 107.8, 144.2]]}, "largest_move_in_the_slab_but_for_H_ang": {"O": 1.8}, "shortest_distance_to_its_periodic_images_ang": 6.19}, "parts_of_the_energy_eV": {"straining_the_slab": 1.3, "straining_the_adsorbate": 1.96, "between_its_periodic_images_without_the_slab": -0.01, "joining_the_two_in_those_shapes": -5.16}, "rVV10's_term_within_the_whole_eV": -0.29, "bader_charges_e": {"net_on_the_adsorbate's_atoms": 0.26, "at_its_closest_bonds_before_and_after": {"adsorbate C (which had bonds to 3 H and 1 In)": [-0.38, -0.51], "surface Ti (which had bonds to 5 O)": [2.29, 2.22], "adsorbate In (which had bonds to 3 C)": [1.23, 1.39], "surface O (which had bonds to 2 Ti)": [-1.1, -1.1]}}, "dipole_of_the_free_adsorbate_debye": 0.01, "shift_of_the_vacuum_level_on_adsorption_eV": -0.4, "structure": {"about": "In Å, from the slab's nearest atom, with z along the outward normal.", "cell_ang": [[11.325, 0.0, 0.0], [0.0, 11.325, 0.0], [0.0, 0.0, 29.0]], "adsorbate": ["In 0.69 -0.75 1.84", "C 0.39 -2.82 0.28", "H -0.59 -2.44 0.54", "H 0.78 -3.58 0.96", "H 1.13 -2.10 -0.05", "C 2.76 -0.20 1.82", "H 3.33 -0.95 1.27", "H 3.18 -0.08 2.82", "H 2.83 0.75 1.29", "C -1.03 -1.01 3.10", "H -1.08 -0.23 3.86", "H -1.91 -0.95 2.46", "H -1.00 -1.98 3.58"], "nearest_atoms_of_the_slab": ["O 0.00 0.00 0.00", "Ti 0.11 -3.85 -1.58", "O 1.95 -3.44 -2.03", "O 3.82 -1.48 -1.16", "O 0.08 -5.48 -0.96", "O -1.70 -3.37 -1.98", "O 3.87 2.37 -1.13", "Ti 3.85 0.21 -1.68", "O 1.96 0.48 -2.00", "Ti 0.08 0.82 -1.49", "Ti 3.88 -3.56 -1.69", "O -3.62 -1.43 -1.13"]}}, "orbital_levels_from_the_vacuum_eV": {"about": "A thin slab's edges differ from a thick crystal's, and may be those of either face. An empty level within 1.2 eV of the vacuum is left out.", "r²SCAN+rVV10": {"clean_slab_over_the_whole_zone": {"highest_filled": -6.82, "lowest_empty": -4.43}, "free_adsorbate": {"highest_filled": -6.04, "lowest_empty": -1.29}, "clean_slab_on_the_mesh": {"highest_filled": -6.86, "lowest_empty": -4.22}, "with_the_adsorbate_on_the_mesh": {"highest_filled": -6.3, "lowest_empty": -3.83, "shares_of_those_on_the_adsorbate": [0.65, 0.0]}}, "HSE06": {"clean_slab_over_the_whole_zone": {"highest_filled": -7.5, "lowest_empty": -3.97}, "free_adsorbate": {"highest_filled": -6.61, "lowest_empty": -1.21}, "clean_slab_on_the_mesh": {"highest_filled": -7.55, "lowest_empty": -3.75}, "with_the_adsorbate_on_the_mesh": {"highest_filled": -6.86, "lowest_empty": -3.38, "shares_of_those_on_the_adsorbate": [0.7, 0.0]}}}, "notes_on_the_results": {"doubts": ["It counts as whole, but has 1 In–C bond stretched by over 18%, and so has gone part of the way to a reaction."]}, "runs_below": "They are those on the slab with its adsorbate, and any that ran out of memory. The references' had like inputs, and are left out with their warnings. The first steps were stopped after six on purpose, which the DFT code can call a failure.", "run_times": ["relaxations with a learned potential, and not DFT (121 atoms): 37 s on one shared H100.", "search for poses with the learned potential PET-MAD-S 1.6.0 and D3 (121 atoms): 1,276 s on 16 vCPUs (AMD EPYC).", "r²SCAN+rVV10 first steps from several poses in the DFT code, 4 runs (121 atoms): 293 to 3,211 s each on 8 vCPUs (AMD EPYC, Intel Xeon).", "r²SCAN+rVV10 relaxation, 7 runs (121 atoms): 205 to 2,214 s each on 8 vCPUs (AMD EPYC, Intel Xeon).", "r²SCAN+rVV10 single point, 3 runs (121 atoms): 453 to 630 s each on 16 vCPUs (AMD EPYC, Intel Xeon).", "rev-vdW-DF2 and RPBE single points, 2 runs (121 atoms): 183 to 415 s each on 8 vCPUs (AMD EPYC, Intel Xeon).", "HSE06 single point, 2 runs (121 atoms): 712 to 1,064 s each on 16 vCPUs (AMD EPYC, Intel Xeon).", "run in the DFT code that needed more memory, 2 runs: 2,136 to 2,532 s each on 16 vCPUs (AMD EPYC).", "ωB97M-V single point, 2 runs (121 atoms): 2,285 to 2,727 s each on 32 vCPUs (AMD EPYC)."]}